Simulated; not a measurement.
{"material": "amorphous Hf₀.₈Al₀.₂O₁.₃₈N₀.₃₅ on monolayer WSe₂", "family": "amorphous insulators on monolayer channels", "design": {"channel": "WSe2", "host": "Hf", "guest": "Al", "share": 0.2, "nitrogen": 0.2}, "what": "one cell of amorphous Hf₀.₈Al₀.₂O₁.₃₈N₀.₃₅", "formula": "Al8Hf32N14O55", "method": "Quenched from the melt with the learned potential PET-MAD, which also gave the vibrations, and relaxed with its cell in r²SCAN (our DFT code). The gap with vibrations is from one snapshot, so its difference from the gap at rest is noisy. A gap is at Γ. It passes over one filled level for every 20 anions, and up to as many empty ones that are spread over fewer than ten atoms. The optical permittivity is from r²SCAN in VASP.", "check_against_measurements": {"summary": "This method failed its check, against 20 barriers for holes by photoemission on MoS₂ and WS₂ of one or more layers. A change of insulator was 1.31 eV off (root mean square), where 0.5 was allowed and predicting no change gives 1.28. The values were 1.0 eV off, and the worst, one each of TiO₂ and ZnO, 2.5 eV. Three changes of channel on silica were 0.95 eV off, against 0.57. Six conduction edges by internal photoemission were from 0.4 eV too low to 1.4 eV too high. These figures are from before hydrogen was tethered to the anions in the melt. The channel's gap, which the barrier for electrons subtracts, is unchecked, as are the density, the permittivity and the bonds.", "properties": {}}, "caveats": ["By our own rule, a cell is partly crystallised if its cations' strongest Bragg peak is over half a perfect crystal's. Glassy ones have 0.15 to 0.4 of it, and some lie between.", "The hybrid's gaps of these glasses can miss those of real films by about 2 eV either way. Silica's is 9.9 eV against a measured 8.9 (Afanas'ev and Stesmans, 2000)."], "quench_ps": 13.8, "partly_crystallised": false, "density_g_cm3": 8.293, "optical_permittivity_zz": 4.37, "gap_ev": {"r2scan": 3.747, "hse06": 4.615, "dielectric_dependent_pbe0": 5.19, "dielectric_dependent_pbe0_with_vibrations": 4.905}, "cations": {"Al": {"anions_around": 4.375, "median_bond_angstrom": 1.828}, "Hf": {"anions_around": 6.188, "median_bond_angstrom": 2.122}}, "largest_force_left_ev_angstrom": 0.044, "structure_from_learned_potential": {"lattice_angstrom": [[11.202, 0.0, 0.0], [0.0, 11.202, 0.0], [0.0, 0.0, 11.202]], "sites_fractional": [["O", 0.5835, 0.3771, 0.0112], ["O", 0.8419, 0.7162, 0.4329], ["O", 0.4048, 0.5622, 0.9923], ["O", 0.0001, 0.1221, 0.3786], ["N", 0.057, 0.8749, 0.3858], ["O", 0.3168, 0.8778, 0.7282], ["Hf", 0.5106, 0.658, 0.3685], ["Hf", 0.0266, 0.72, 0.5007], ["Hf", 0.7193, 0.3738, 0.8805], ["O", 0.9611, 0.3181, 0.2294], ["Hf", 0.5345, 0.4128, 0.6482], ["O", 0.0178, 0.0413, 0.6253], ["N", 0.0725, 0.6208, 0.3467], ["Hf", 0.9908, 0.6027, 0.8537], ["Hf", 0.2462, 0.5904, 0.2452], ["O", 0.8355, 0.5081, 0.8114], ["Hf", 0.8465, 0.4988, 0.6075], ["Hf", 0.1984, 0.2596, 0.8756], ["N", 0.8829, 0.7437, 0.8796], ["O", 0.1605, 0.4254, 0.9379], ["Al", 0.0327, 0.762, 0.2517], ["Hf", 0.372, 0.1905, 0.4888], ["Hf", 0.1992, 0.0302, 0.6809], ["O", 0.4505, 0.8957, 0.0725], ["N", 0.5104, 0.1806, 0.1431], ["N", 0.4924, 0.0634, 0.8594], ["Hf", 0.6975, 0.3998, 0.3968], ["O", 0.5758, 0.2783, 0.7788], ["O", 0.5423, 0.2291, 0.5582], ["N", 0.5497, 0.8093, 0.8707], ["Al", 0.2077, 0.7623, 0.725], ["O", 0.4049, 0.4579, 0.2153], ["O", 0.951, 0.3488, 0.6315], ["O", 0.6946, 0.2233, 0.3454], ["Hf", 0.9283, 0.9883, 0.4725], ["O", 0.6547, 0.6317, 0.9946], ["Al", 0.88, 0.8418, 0.024], ["N", 0.8272, 0.045, 0.7949], ["O", 0.0909, 0.0814, 0.1806], ["Al", 0.9611, 0.1611, 0.2325], ["N", 0.0448, 0.2108, 0.9752], ["O", 0.1408, 0.4027, 0.4835], ["O", 0.3705, 0.3667, 0.545], ["Hf", 0.687, 0.2531, 0.1485], ["Hf", 0.1274, 0.0298, 0.0108], ["Hf", 0.5441, 0.5298, 0.1088], ["Al", 0.3052, 0.8293, 0.1427], ["O", 0.6082, 0.5038, 0.7921], ["O", 0.626, 0.9134, 0.217], ["O", 0.3979, 0.5513, 0.6913], ["Hf", 0.9227, 0.8909, 0.7709], ["N", 0.8613, 0.4652, 0.4248], ["Hf", 0.307, 0.5146, 0.8576], ["Hf", 0.6918, 0.6708, 0.8165], ["O", 0.61, 0.0339, 0.6493], ["O", 0.8264, 0.3454, 0.0348], ["O", 0.8325, 0.129, 0.1485], ["O", 0.5603, 0.5076, 0.4542], ["O", 0.4895, 0.0719, 0.4003], ["O", 0.2342, 0.0594, 0.5028], ["O", 0.7026, 0.3867, 0.5905], ["O", 0.3661, 0.3381, 0.8511], ["Hf", 0.6025, 0.8003, 0.0608], ["Al", 0.1039, 0.3509, 0.6271], ["O", 0.1262, 0.2159, 0.7052], ["O", 0.186, 0.452, 0.7075], ["O", 0.732, 0.9049, 0.992], ["O", 0.681, 0.1802, 0.9686], ["O", 0.1686, 0.7405, 0.1698], ["Hf", 0.1734, 0.0217, 0.3364], ["O", 0.9051, 0.8424, 0.5908], ["Al", 0.7466, 0.7692, 0.5597], ["Hf", 0.8662, 0.1364, 0.9606], ["O", 0.3321, 0.6006, 0.4054], ["O", 0.8188, 0.1369, 0.5438], ["Hf", 0.4793, 0.0197, 0.2244], ["O", 0.9819, 0.6134, 0.6493], ["O", 0.3006, 0.2205, 0.0326], ["O", 0.6135, 0.77, 0.459], ["O", 0.1942, 0.6942, 0.5835], ["Hf", 0.6553, 0.0964, 0.4786], ["O", 0.7247, 0.6316, 0.6351], ["N", 0.8886, 0.7951, 0.1797], ["Hf", 0.7467, 0.7941, 0.2983], ["N", 0.3098, 0.9522, 0.2501], ["Hf", 0.3962, 0.9119, 0.889], ["O", 0.7601, 0.9532, 0.4157], ["O", 0.3596, 0.1346, 0.6626], ["O", 0.9794, 0.5481, 0.0172], ["O", 0.2248, 0.072, 0.8579], ["O", 0.6578, 0.4189, 0.2213], ["Hf", 0.2777, 0.5247, 0.561], ["Hf", 0.6562, 0.966, 0.8194], ["Hf", 0.017, 0.3835, 0.0618], ["Hf", 0.4852, 0.2219, 0.9597], ["O", 0.2459, 0.8885, 0.0016], ["Al", 0.5118, 0.1454, 0.7072], ["N", 0.6222, 0.6705, 0.2246], ["O", 0.7275, 0.8335, 0.7154], ["O", 0.8502, 0.2676, 0.8243], ["O", 0.3903, 0.7021, 0.2053], ["O", 0.0989, 0.873, 0.7349], ["Hf", 0.3062, 0.3119, 0.1893], ["Hf", 0.911, 0.1768, 0.685], ["O", 0.1804, 0.6558, 0.8373], ["N", 0.1616, 0.4271, 0.1967], ["Hf", 0.0258, 0.4418, 0.3506], ["N", 0.9727, 0.9638, 0.9633], ["O", 0.2806, 0.2076, 0.3289]]}, "structure_after_r2scan": {"lattice_angstrom": [[11.122, 0.092, 0.036], [0.092, 11.18, -0.072], [0.036, -0.072, 11.279]], "sites_fractional": [["O", 0.5816, 0.3782, 0.0139], ["O", 0.8401, 0.7183, 0.4336], ["O", 0.3977, 0.5508, 0.9884], ["O", 0.0001, 0.1209, 0.378], ["N", 0.0581, 0.8735, 0.3874], ["O", 0.3188, 0.8731, 0.7267], ["Hf", 0.5121, 0.6678, 0.3735], ["Hf", 0.0261, 0.7172, 0.5005], ["Hf", 0.7168, 0.3774, 0.8838], ["O", 0.9614, 0.3163, 0.2297], ["Hf", 0.5353, 0.4102, 0.6503], ["O", 0.0218, 0.043, 0.623], ["N", 0.074, 0.6193, 0.3452], ["Hf", 0.9933, 0.5946, 0.8592], ["Hf", 0.25, 0.5869, 0.2379], ["O", 0.8357, 0.5074, 0.8137], ["Hf", 0.8465, 0.4989, 0.6096], ["Hf", 0.1958, 0.255, 0.8751], ["N", 0.8858, 0.7401, 0.8837], ["O", 0.1454, 0.4256, 0.9219], ["Al", 0.035, 0.7613, 0.2533], ["Hf", 0.3725, 0.1875, 0.4893], ["Hf", 0.2018, 0.0266, 0.6779], ["O", 0.4502, 0.9062, 0.071], ["N", 0.5015, 0.1901, 0.1484], ["N", 0.49, 0.0654, 0.8587], ["Hf", 0.7002, 0.4086, 0.3937], ["O", 0.5769, 0.2781, 0.7814], ["O", 0.5411, 0.2277, 0.5651], ["N", 0.5494, 0.8113, 0.8727], ["Al", 0.2079, 0.7597, 0.7227], ["O", 0.4044, 0.4544, 0.2152], ["O", 0.9515, 0.3497, 0.6371], ["O", 0.6921, 0.2303, 0.3479], ["Hf", 0.9296, 0.9896, 0.4746], ["O", 0.648, 0.632, 0.9962], ["Al", 0.8814, 0.8389, 0.026], ["N", 0.8313, 0.0449, 0.7967], ["O", 0.0925, 0.0759, 0.1807], ["Al", 0.9615, 0.1591, 0.2332], ["N", 0.044, 0.2078, 0.9767], ["O", 0.1414, 0.3995, 0.4813], ["O", 0.3752, 0.367, 0.5365], ["Hf", 0.6842, 0.2556, 0.1518], ["Hf", 0.1259, 0.0258, 0.0106], ["Hf", 0.538, 0.5355, 0.1114], ["Al", 0.3071, 0.8265, 0.139], ["O", 0.6085, 0.5041, 0.7912], ["O", 0.6253, 0.9188, 0.2167], ["O", 0.3973, 0.5489, 0.6877], ["Hf", 0.9223, 0.8855, 0.7737], ["N", 0.8659, 0.4682, 0.4283], ["Hf", 0.3033, 0.5115, 0.851], ["Hf", 0.6923, 0.6718, 0.8198], ["O", 0.6151, 0.0345, 0.652], ["O", 0.8248, 0.3414, 0.0364], ["O", 0.8316, 0.1297, 0.151], ["O", 0.5628, 0.518, 0.4511], ["O", 0.4932, 0.0726, 0.4011], ["O", 0.2362, 0.0565, 0.5015], ["O", 0.7006, 0.3896, 0.5839], ["O", 0.3618, 0.3341, 0.8466], ["Hf", 0.6006, 0.8039, 0.0637], ["Al", 0.1051, 0.3521, 0.6256], ["O", 0.1281, 0.2178, 0.7048], ["O", 0.1872, 0.4573, 0.698], ["O", 0.7321, 0.9031, 0.9934], ["O", 0.6769, 0.1747, 0.9745], ["O", 0.1711, 0.7406, 0.1707], ["Hf", 0.1744, 0.0181, 0.3375], ["O", 0.9017, 0.8459, 0.5904], ["Al", 0.7462, 0.7701, 0.5638], ["Hf", 0.8638, 0.1366, 0.9631], ["O", 0.3332, 0.6063, 0.3982], ["O", 0.82, 0.1413, 0.5482], ["Hf", 0.4764, 0.0233, 0.2258], ["O", 0.9797, 0.6155, 0.649], ["O", 0.2997, 0.2203, 0.0294], ["O", 0.6127, 0.7785, 0.4662], ["O", 0.1949, 0.693, 0.581], ["Hf", 0.6582, 0.1013, 0.4812], ["O", 0.7229, 0.6334, 0.6379], ["N", 0.8903, 0.7966, 0.1817], ["Hf", 0.7496, 0.7988, 0.3001], ["N", 0.3138, 0.9433, 0.2546], ["Hf", 0.394, 0.914, 0.8875], ["O", 0.7618, 0.9605, 0.4126], ["O", 0.3598, 0.1319, 0.6618], ["O", 0.9731, 0.5475, 0.0229], ["O", 0.2222, 0.0665, 0.856], ["O", 0.6587, 0.4247, 0.2199], ["Hf", 0.2803, 0.5237, 0.5532], ["Hf", 0.6578, 0.9702, 0.823], ["Hf", 0.0145, 0.382, 0.0631], ["Hf", 0.484, 0.2239, 0.9599], ["O", 0.2456, 0.8829, 0.0005], ["Al", 0.5113, 0.1449, 0.7087], ["N", 0.6234, 0.6766, 0.2301], ["O", 0.7315, 0.833, 0.723], ["O", 0.8441, 0.2669, 0.8259], ["O", 0.3971, 0.6936, 0.182], ["O", 0.0983, 0.8716, 0.7296], ["Hf", 0.3134, 0.3046, 0.1894], ["Hf", 0.914, 0.1776, 0.688], ["O", 0.1797, 0.6565, 0.8353], ["N", 0.1637, 0.4241, 0.192], ["Hf", 0.029, 0.4406, 0.3486], ["N", 0.9717, 0.9614, 0.965], ["O", 0.2836, 0.2017, 0.3275]]}, "run_times": ["r²SCAN and HSE06 on the channel in our DFT code, 2 runs (3 to 12 atoms): 24 to 45 s each on 16 vCPUs (AMD EPYC, Intel Xeon).", "melt, quench and vibrations of the glass with PET-MAD, 6 runs (109 atoms): 2,021 to 3,197 s each on 4 vCPUs (AMD EPYC).", "r²SCAN relaxation of the glass in our DFT code, 6 runs (109 atoms): 165 to 440 s each on 16 vCPUs (AMD EPYC).", "levels of the glass in our DFT code, once with HSE06 and twice with dielectric-dependent PBE0, 6 runs (109 atoms): 573 to 859 s each on 16 vCPUs (AMD EPYC, Intel Xeon).", "melt and quench of the film with PET-MAD, 16 runs (137 atoms): 1,731 to 6,063 s each on 4 vCPUs (AMD EPYC).", "relaxation of the sheet on the film with PET-MAD and D3, 16 runs (173 atoms): 442 to 648 s each on 4 vCPUs (AMD EPYC).", "r²SCAN+rVV10 relaxation of the stack in our DFT code, 16 runs (173 atoms): 139 to 261 s each on 16 vCPUs (AMD EPYC, Intel Xeon)."]}